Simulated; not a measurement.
{"formula": "YInO3", "space_group": "R-3c", "property": "effective masses", "method": {"name": "r²SCAN without spin–orbit coupling or phonons, as the bare bands' conductivity masses, averaged over each edge's carriers at 300 K", "program": "The DFT code and BoltzTraP2 26.3.1", "known_error": "In our tests against HSE06 with spin–orbit coupling, r²SCAN's mean masses were 8% off for the electrons of 12 semiconductors and 13% off for the holes of nine, which were mostly too light."}, "notes": ["A carrier's mass is the harmonic mean over directions.", "The distance to the next band is the least at one k-point, among the states within 0.1 eV of the edge.", "Coordinates of k are in the reciprocal axes of the conventional cell.", "The remaining notes are on the crystal's structure and ground state.", "The gap in r²SCAN is typically 20 to 30% too narrow, by our tests."], "caution": "The crystal's structure or ground state is in some doubt; see the notes after the results.", "values": {"electron_mass_mₑ": 0.44, "electron_masses_by_direction_mₑ": {"in the ab plane": 0.52, "along c": 0.35}, "electron_density_of_states_mass_mₑ": 0.45, "effective_density_of_conduction_states_at_300_K_per_cm3": 7.5e+18, "conduction_bottom_at": "Γ", "distance_to_the_next_conduction_band_eV": 1.03, "hole_mass_mₑ": 1.7, "hole_masses_by_direction_mₑ": {"in the ab plane": 1.7, "along c": 1.6}, "hole_density_of_states_mass_mₑ": 5.9, "effective_density_of_valence_states_at_300_K_per_cm3": 3.6e+20, "valence_top_at": "zone-boundary point k = (0, 0.5, 1)", "distance_to_the_next_valence_band_eV": 0.0}, "structure": {"cell": {"a": 5.765, "c": 13.781}, "sites": [["Y", "6a", 0, 0, 0.25], ["In", "6b", 0, 0, 0], ["O", "18e", 0.3769, 0, 0.25]], "relaxed_in": "r²SCAN", "starting_structure": "a guess, made by putting other elements into a known structure and scaling its cell"}, "ground_state": {"method": "r²SCAN", "program": "dft", "energy_above_hull_meV_per_atom": 161, "magnetic_order": "none"}, "notes_on_the_results": {"notes": ["The remaining notes are on the crystal's structure and ground state.", "Another structure of this formula, a measured one (COD 4031663) in space group P6_3cm, lies 157 meV per atom below the crystal."]}, "run_times": {"this_property": ["r²SCAN single point with band energies, 2 runs (10 atoms, 4×4×4 k-mesh): 8 s (bands at 49 k-points) and 8 s (bands at 36 k-points) on 4 vCPUs (AMD EPYC).", "r²SCAN single point with band energies, 4 runs (10 atoms, 4×4×4 k-mesh): from 6 s (bands at 320 k-points) to 10 s (bands at 261 k-points) on 16 vCPUs (AMD EPYC), summing to 31 s.", "BoltzTraP2, band interpolation and Boltzmann transport (10 atoms, 4 bands, 598 irreducible k-points): 23 s on 4 vCPUs (Intel Xeon).", "Together these used 11 vCPU-minutes."]}}